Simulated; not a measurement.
{"formula": "InP0.378As0.622", "space_group": "F-43m", "property": "random alloy", "of": {"alloy": "InP1-xAsx", "x": 0.622}, "method": {"name": "r²SCAN+rVV10 on a special quasirandom cell of 90 atoms, at 0 K and without the entropy of mixing; the gap is HSE06's without spin–orbit coupling, self-consistent on one k-point, plus what a dense mesh adds in the end members, and with degenerate band edges averaged", "program": "The DFT code, and icet 4.0 for the arrangement", "known_error": "In our tests on 14 alloys of tetrahedral semiconductors, the gap (with spin–orbit coupling, where that was calculated) was on average 0.2 eV narrower than the measured one (mostly at low temperature); outside the nitrides the bowing was on average 0.1 eV off, and usually too small; and six alloys' interaction parameters lay on average 0.03 eV from those fitted to phase diagrams, usually above."}, "notes": ["The distances are means over each shared site's 4 nearest atoms.", "Our list of phases has no other structure of this formula, so none was compared."], "structure": {"cell": {"a": 6.007}, "sites": [["In", "4a", 0, 0, 0], [{"P": 0.378, "As": 0.622}, "4c", 0.25, 0.25, 0.25]], "relaxed_in": "r²SCAN+rVV10", "starting_structure": "one between the relaxed InP and InAs, both begun in the structure of InP, which is a measured one from the Crystallography Open Database"}, "values": {"band_gap_eV": 0.78, "band_gap_with_spin_orbit_eV": 0.7, "gap_type": "direct", "valence_top_at": "Γ", "conduction_bottom_at": "Γ", "bowing_at_this_x_eV": 0.09, "end_members_gaps_in_this_structure_eV": {"InP": 1.42, "InAs": 0.43}, "mixing_energy_meV_per_atom": 3.6, "interaction_parameter_eV_per_shared_site": 0.031, "formation_energy_eV_per_atom": -0.354, "density_g_per_cm3": 5.31, "volume_Å3_per_atom": 27.09, "volume_above_vegards_law_percent": -0.1, "mean_nearest_neighbour_distances_Å": {"In–P": 2.56, "In–As": 2.63}}, "ground_state": {"method": "r²SCAN+rVV10", "program": "dft", "energy_above_hull_meV_per_atom": 4}, "notes_on_the_results": {"notes": ["The gap with spin–orbit coupling is HSE06's, less the 0.08 eV that the coupling takes from r²SCAN+rVV10's gap in this cell.", "The structure is the supercell's average, in InP's symmetry, and the atoms lie up to 0.09 Å from its sites. A learned potential took the relaxation's first steps, and DFT finished it.", "The formation energy is relative to fcc In, black P (measured enthalpies start from red P or else from white P, which lies higher) and grey As."]}, "run_times": {"this_property": ["r²SCAN+rVV10 single point, 8 runs (2 atoms): from 2 s (9×9×9 k-mesh) to 17 s (360 k-points) on 4 vCPUs, summing to 39 s.", "r²SCAN+rVV10 relaxation, 2 runs (2 atoms, 4 steps): 5 s (6×6×6 k-mesh) and 9 s (12×12×12 k-mesh) on 4 vCPUs.", "r²SCAN+rVV10 relaxation (90 atoms, 2×2×2 k-mesh, 4 steps): 10 min on 16 vCPUs (AMD EPYC).", "r²SCAN+rVV10 single point with band energies, 7 runs (2 atoms): from 2 s (6×6×6 k-mesh, bands at 45 k-points) to 9 s (45 k-points, bands at 3 k-points) on 4 vCPUs, summing to 33 s.", "r²SCAN+rVV10 single point with band energies (90 atoms, 1 k-point, bands at 5 k-points): 9.1 min on 16 vCPUs (AMD EPYC).", "The learned potential PET-MAD, first guess at the structure, which DFT may not use (2 atoms): 12 s on 4 vCPUs (AMD EPYC).", "The learned potential PET-MAD, relaxations of the shaken end members, with the choice of their supercell (90 atoms): 77 s on 4 vCPUs (AMD EPYC).", "HSE06 single point with band energies, 4 runs (2 atoms, bands at 3 k-points): from 11 s (7×7×7 k-mesh) to 17 s (45 k-points) on 16 vCPUs, summing to 51 s.", "icet and the learned potential PET-MAD, search for a special quasirandom structure, and its relaxation to start DFT from (90 atoms): 40 s on 4 vCPUs (AMD EPYC).", "r²SCAN+rVV10+SOC single point with band energies, 2 runs (2 atoms, 45 k-points, bands at 3 k-points): 5 to 7 s each on 4 vCPUs (AMD EPYC).", "r²SCAN+rVV10+SOC single point with band energies (90 atoms, 1 k-point, bands at 1 k-point): 22 min on 32 vCPUs (Intel Xeon).", "HSE06 single point with unfolded bands (90 atoms, 1 k-point, bands at 2 k-points): 25 min on 32 vCPUs (Intel Xeon).", "Together these used 31 vCPU-hours.", "Its runs, timed or not, include those on its pure end members."]}}